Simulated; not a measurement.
{"formula": "TlF3", "space_group": "Pnma", "property": "dielectric response", "method": {"name": "r²SCAN perturbation theory, at 0 K", "program": "our DFT code", "known_error": "In our tests against measurements, in r²SCAN, electronic permittivities of main-group and closed-shell compounds were typically 4% too high (65 crystals), and static ones under 20 were 4% off (85, mostly measured at room temperature)."}, "notes": ["The indices and the reflectance, at normal incidence, hold well below the gap and above the vibrations, and the polarisability is by Clausius and Mossotti's relation. A single permittivity is a mean over directions, and the single index and the reflectance follow from the mean electronic permittivity. The principal indices are listed lowest first, and the birefringence is their spread.", "Tensors have x along a and y in the plane of a and b, and a Born tensor is that of the atom at its site's listed position, with a row for each direction of the field. An element's sites are numbered in the structure's order.", "The listed frequencies are harmonic, at Γ and transverse, with each degenerate set given once. Stability away from Γ wasn't calculated.", "The values leave out spin–orbit coupling.", "The remaining notes are on the crystal's structure and ground state.", "The gap of a halide in r²SCAN is typically 25 to 35% too narrow, by our tests."], "caution": "The crystal's structure or ground state is in some doubt; see the notes after the results.", "structure": {"cell": {"a": 5.908, "b": 7.023, "c": 4.828}, "sites": [["Tl", "4c", 0.1296, 0.25, 0.04], ["F", "4c", 0.464, 0.25, 0.8682], ["F", "8d", 0.1627, 0.5675, 0.8405]], "relaxed_in": "r²SCAN", "starting_structure": "a measured one from the Crystallography Open Database"}, "values": {"static_permittivity": 12.8, "electronic_permittivity": 3.46, "ionic_permittivity": 9.32, "refractive_index": 1.86, "principal_refractive_indices": [1.836, 1.839, 1.903], "birefringence": 0.067, "reflectance_below_the_gap": 0.09, "electronic_polarisability_Å3_per_formula_unit": 5.38, "static_permittivity_tensor": [[8.36, 0, 0], [0, 16.0, 0], [0, 0, 14.0]], "electronic_permittivity_tensor": [[3.62, 0, 0], [0, 3.37, 0], [0, 0, 3.38]], "born_charges_e": [{"site": "Tl", "mean": 3.81, "tensor": [[3.93, 0, 0.49], [0, 3.76, 0], [-0.1, 0, 3.74]]}, {"site": "F1", "mean": -1.22, "tensor": [[-1.45, 0, 0.52], [0, -0.71, 0], [0.61, 0, -1.51]]}, {"site": "F2", "mean": -1.3, "tensor": [[-1.24, 0.02, 0.32], [0.05, -1.52, 0.34], [0.46, 0.3, -1.12]]}], "infrared_active_frequencies_cm-1": [115, 123, 125, 184, 187, 206, 226, 247, 257, 269, 307, 308, 391, 421, 436, 486], "permittivity_that_each_adds": [2.16, 3.37, 0.25, 0.85, 0.17, 0.02, 0.9, 0.11, 0.0, 0.0, 0.56, 0.4, 0.05, 0.4, 0.01, 0.08], "other_optical_frequencies_cm-1": [63, 63, 73, 76, 102, 110, 115, 129, 135, 147, 156, 169, 201, 203, 217, 232, 232, 262, 284, 286, 290, 325, 329, 339, 378, 387, 394, 433, 505], "highest_polar_longitudinal_frequency_cm-1": 516}, "ground_state": {"method": "r²SCAN", "program": "our DFT code", "energy_above_hull_meV_per_atom": 0, "magnetic_order": "none"}, "notes_on_the_results": {"notes": ["Of the 9.32 that the ions add to the mean permittivity, 3.37 comes from the vibration at 123 cm⁻¹ (kinetic energy 86% F and 14% Tl), 2.16 from that at 115 cm⁻¹ (61% F and 39% Tl) and 0.90 from that at 226 cm⁻¹ (81% F and 19% Tl). The polar vibrations' mean frequency, weighted by what each adds and taken over inverse squares, is 142 cm⁻¹.", "The lowest optical vibration's kinetic energy is 90% Tl and 10% F, and the highest one's 98% F.", "The structure's symmetry forbids piezoelectricity.", "The remaining notes are on the crystal's structure and ground state.", "Only estimates put some other structures of this formula higher, so one may still be lower. They rest partly on a stored DFT result in VASP's r²SCAN, shifted by a fit to the scale of our DFT code's r²SCAN, and partly on a structure that a learned potential relaxed, and DFT didn't."]}, "run_times": {"this_property": ["Our DFT code, r²SCAN DFPT Γ-point phonons, permittivity and Born charges with their ground state (16 atoms, 72 k-points, further k-points of its own for the field's response): 61 s on 16 vCPUs (Intel Xeon)."]}}